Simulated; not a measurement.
{"formula": "C7H3NO4Zn", "space_group": "Pna2_1", "property": "orbital make-up of the electronic states", "method": {"name": "r²SCAN+rVV10, with Löwdin's projections of the states", "program": "our DFT code", "known_error": "In our tests on 61 crystals, our DFT code and VASP agreed within 0.05 eV on a centre and 1 point on a share nine times in ten, but another choice of orbitals often changes a share by 10 to 60% of itself, and typically moves a centre by 0.1 eV, or by 0.3 for an early metal's d and 0.7 for a metal's p."}, "notes": ["Our DFT code projects the states on free atoms' orbitals, made orthogonal by Löwdin's method, and our own script averages over energy, so counts and shares are approximate.", "A shell's centre is the mean energy of the middle 80% of its filled states, over all its element's atoms, and its marks are the means around their 10% and 90% points. Its count includes its share of the bonds, so a formally empty shell has one too.", "In our tests against measurement (in arXiv:1505.05245 and arXiv:2007.11150), r²SCAN put the d states of Zn and Cd 1.6 to 3.2 eV too high.", "Energies are from the valence-band top, and states are counted down to −12 eV, or −17 for Zn 3d. A shell may have gaps between its marks, so its centre is a mean and needn't be a level. Weight in a distant band can pull a mark far out, and the centre too.", "The shares of the highest filled and the lowest empty state are means over any states that are degenerate with them. Those within 0.3 eV can differ, since a flatter band nearby can outweigh that state.", "The rest of the states lies in shells that aren't named, such as most elements' outer s, or in no orbital, as between the atoms. Most metals' empty p shells aren't projected on, so their neighbours' counts and shares take in part of that weight.", "The remaining notes are on the crystal's structure and ground state.", "The gap in r²SCAN+rVV10 is typically 20 to 30% too narrow, by our tests."], "caution": "Some of these results are doubtful; see the notes after them.", "structure": {"cell": {"a": 8.12, "b": 6.604, "c": 12.864}, "sites": [["Zn", "4a", 0.1622, 0.0614, 0], ["C", "4a", 0.0305, 0.3077, 0.4632], ["C", "4a", 0.0748, 0.3855, 0.2783], ["C", "4a", 0.0879, 0.2416, 0.357], ["C", "4a", 0.1083, 0.3309, 0.1768], ["C", "4a", 0.1478, 0.049, 0.3311], ["C", "4a", 0.1816, 0.8904, 0.4114], ["C", "4a", 0.1809, 0.008, 0.2272], ["O", "4a", 0.0971, 0.8853, 0.4925], ["O", "4a", 0.1007, 0.7692, 0.9978], ["O", "4a", 0.1029, 0.45, 0.5074], ["O", "4a", 0.2001, 0.2694, 0.8917], ["N", "4a", 0.1567, 0.1431, 0.1514], ["H", "4a", 0.0336, 0.5377, 0.2962], ["H", "4a", 0.0922, 0.437, 0.1134], ["H", "4a", 0.2264, 0.8604, 0.2038]], "relaxed_in": "r²SCAN+rVV10", "starting_structure": "a measured one from the Crystallography Open Database"}, "values": {"filled_shells": {"Zn 3d": {"electrons_per_atom": 10.0, "centre_eV": -4.1, "lower_mark_eV": -5.7, "upper_mark_eV": -2.3}, "C 2p": {"electrons_per_atom": 2.5, "centre_eV": -5.27, "lower_mark_eV": -10.2, "upper_mark_eV": -1.2}, "O 2p": {"electrons_per_atom": 4.8, "centre_eV": -3.17, "lower_mark_eV": -7.3, "upper_mark_eV": -0.5}, "N 2p": {"electrons_per_atom": 3.7, "centre_eV": -4.59, "lower_mark_eV": -10.1, "upper_mark_eV": -1.1}, "H 1s": {"electrons_per_atom": 0.7, "centre_eV": -5.8, "lower_mark_eV": -10.1, "upper_mark_eV": -3.2}}, "shares_within_0.3_eV_of_the_valence_band_top_percent": {"O 2p": 76, "Zn 3d": 10, "C 2p": 8, "N 2p": 2, "the rest": 3}, "shares_within_0.3_eV_of_the_conduction_band_bottom_percent": {"C 2p": 69, "N 2p": 15, "O 2p": 12, "the rest": 4}, "shares_of_the_highest_filled_state_percent": {"O 2p": 80, "Zn 3d": 13, "C 2p": 4, "N 2p": 1, "the rest": 2}, "shares_of_the_lowest_empty_state_percent": {"C 2p": 69, "O 2p": 13, "N 2p": 12, "the rest": 5}}, "ground_state": {"method": "r²SCAN+rVV10", "program": "our DFT code", "energy_above_hull_meV_per_atom": 210, "magnetic_order": "none"}, "notes_on_the_results": {"notes": ["What a shell has below the lowest energy that is counted, as in the 2s bands of N, O and F, is left out, so its count can be short. That limit may run through a band here, so the marks and centres of C 2p, N 2p and H 1s may depend on it."]}, "run_times": {"this_property": ["Our DFT code, r²SCAN+rVV10 single point with density of states (64 atoms, 36 k-points, 315-point k-mesh for the density of states): 3.0 min on 16 vCPUs (AMD EPYC)."]}}